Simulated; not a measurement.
{"formula": "Fe2Rh9Pd", "space_group": "P4/mmm", "property": "orbital make-up of the electronic states", "method": {"name": "r²SCAN, with Löwdin's projections of the states", "program": "our DFT code", "known_error": "In our tests on 61 crystals, our DFT code and VASP agreed within 0.05 eV on a centre and 1 point on a share nine times in ten, but another choice of orbitals often changes a share by 10 to 60% of itself, and typically moves a centre by 0.1 eV, or by 0.3 for an early metal's d and 0.7 for a metal's p."}, "notes": ["Our DFT code projects the states on free atoms' orbitals, made orthogonal by Löwdin's method, and our own script averages over energy, so counts and shares are approximate.", "A shell's centre is the mean energy of the middle 80% of its filled states, over all its element's atoms, and its marks are the means around their 10% and 90% points. Its count includes its share of the bonds, so a formally empty shell has one too.", "Energies are from the Fermi level, and states are counted down to −12 eV. A shell may have gaps between its marks, so its centre is a mean and needn't be a level. Weight in a distant band can pull a mark far out, and the centre too.", "Densities of states are of both spins, and are converged to about 5%, except beside narrow peaks and in dips. Those at the Fermi level are averaged over about 0.1 eV, so beside a steep edge they take in its tail.", "The rest of the states lies in shells that aren't named, such as most elements' outer s, or in no orbital, as between the atoms. Most metals' empty p shells aren't projected on, so their neighbours' counts and shares take in part of that weight.", "The remaining notes are on the crystal's structure and ground state.", "r²SCAN puts the magnetic metals Cr, Fe and Co too low in energy beside many of their compounds, so one that has been made can seem unstable, most of all where that element is among its competing phases.", "r²SCAN can give a metal moments that are too large, or that the real one lacks, and can choose the wrong order."], "structure": {"cell": {"a": 3.795, "c": 11.381}, "sites": [["Fe", "2g", 0, 0, 0.3344], ["Rh", "1c", 0.5, 0.5, 0], ["Rh", "2e", 0, 0.5, 0.5], ["Rh", "2h", 0.5, 0.5, 0.3357], ["Rh", "4i", 0, 0.5, 0.1719], ["Pd", "1a", 0, 0, 0]], "relaxed_in": "r²SCAN", "starting_structure": "a calculated one from the Alexandria database"}, "values": {"filled_shells": {"Fe 3d": {"electrons_per_atom": 6.4, "centre_eV": -3.62, "lower_mark_eV": -5.4, "upper_mark_eV": -1.0}, "Rh 4d": {"electrons_per_atom": 8.2, "centre_eV": -2.82, "lower_mark_eV": -5.2, "upper_mark_eV": -0.6}, "Pd 4d": {"electrons_per_atom": 9.1, "centre_eV": -3.4, "lower_mark_eV": -5.4, "upper_mark_eV": -0.9}}, "states_at_the_fermi_level_per_eV_per_atom": 1.15, "mean_states_per_eV_per_atom_in_ranges_from_the_fermi_level": {"−1.5 to 0 eV": 1.42, "−0.3 to 0 eV": 1.34, "0 to 0.3 eV": 0.94, "0 to 1.5 eV": 1.05}, "shares_at_the_fermi_level_percent": {"Rh 4d": 77, "Pd 4d": 9, "Fe 3d": 6, "the rest": 7}, "states_at_the_fermi_level_per_eV_per_atom_of_its_element": {"Fe 3d": 0.45, "Rh 4d": 1.19, "Pd 4d": 1.21}}, "ground_state": {"method": "r²SCAN", "program": "our DFT code", "energy_above_hull_meV_per_atom": 47, "magnetic_order": "antiferromagnetic"}, "notes_on_the_results": {"notes": ["Within 1.5 eV of the Fermi level the density of states, per eV and atom and averaged over about 0.1 eV, is highest (1.64) at −0.85 eV. Within 1.5 eV of the Fermi level it is lowest (0.78) at +0.35 eV."]}, "run_times": {"this_property": ["Our DFT code, r²SCAN single point with density of states (12 atoms, 243 k-points, 1,734-point k-mesh for the density of states, spin-polarised): 1.7 min on 16 vCPUs (AMD EPYC)."]}}